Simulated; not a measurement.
{"molecule": "Sc(NH2)(NEtMe)2", "what": "How amidobis(ethylmethylamido)scandium ionises, takes up an electron and breaks into ions, in the gas", "formula": "C6H18N3Sc", "ligands": {"NH2": "amido", "NEtMe": "ethylmethylamido"}, "about": "Each species is calculated as one molecule in vacuum, in its lowest form found. Molecules are chosen to fill series, and some have never been made.", "series": ["The ions of M(NH2)(NEtMe)2, in the gas", "The ions of Sc(NEtMe)2X, in the gas", "The ions of Sc(NH2)X2, in the gas", "Ions by the loss of NH2 from M(NH2)(NEtMe)2, in the gas", "Ions by the loss of X from Sc(NEtMe)2X, in the gas", "Ions by the loss of NH2 from Sc(NH2)X2, in the gas", "Ions by the loss of NEtMe from M(NH2)(NEtMe)2, in the gas", "Ions by the loss of NEtMe from Sc(NEtMe)2X, in the gas", "Ions by the loss of X from Sc(NH2)X2, in the gas"], "method": {"program": "PySCF 2.15.1, with density fitting. Our own code converges most of its orbitals, by direct minimisation, moves the atoms, and does some of its sums in a faster order.", "structures": "Relaxed in ωB97X-D3(BJ) and def2-TZVP (def2-SVP on C and H past 12 atoms), with core potentials beyond Kr, and with diffuse s and p functions for an anion. Differences of its forces gave the harmonic vibrations. Hirshfeld's charges and spins rest on spherical, spin-restricted Hartree–Fock atoms in their ground configurations, with fractional fillings.", "search": "A neutral's shapes, conformers and spins were searched with the learned potential OrbMol-v2, and then with DFT. Each ion was relaxed in its likely spins, first in def2-SVP, from the neutral's structure, from forms that the potential proposed and, with up to 8 atoms, from stretched and bent ones. It's the lowest form that any start reached, even if its bonds changed. Other isomers weren't searched for, and may lie lower.", "energies": "Differences of single points on those structures, with all electrons and scalar relativity (X2C), in x2c-TZVPPall with diffuse s, p and d functions (on H, x2c-TZVPall with a diffuse s). Each electronic state is the lowest found in ωB97X-D3(BJ), and the other methods start from it. Open shells are unrestricted, and so is a singlet where that was found to lower it. The main method is ωB97M-V, whose VV10 term is added after convergence, and B2GP-PLYP is a double hybrid. Each species has the spin that is lowest in ωB97M-V, unless all three other functionals put another lower. PBE0, and r²SCAN more so, tend to spread a hole or an extra electron too widely, which makes such ions too stable. An anion counts only if it holds its electron, in ωB97M-V and at its own structure, since the energy of one that doesn't depends on the basis.", "shared_terms": "Every method's value includes the same spin–orbit shift, from two-component X2C with Boettger's screening, in a split-valence basis, with 30% exact and 70% non-collinear Slater exchange, whose spin part is scaled where a transition metal's spin would otherwise change. In tests that scaling itself lowered a state by up to 0.14 eV (2% of an ionisation energy), and which states had it isn't recorded. The shift can also miss much of a degenerate level's lowering, which matters most in small radicals of heavy metals. Adiabatic values and thresholds are for 0 K, with the same unscaled zero-point energies. Vertical ones have none. An affinity is positive where the anion lies below the neutral.", "neutrals_whose_search_was_refined_in_PBE0-D3(BJ)_in_dft": ["Sc(NH2)(NEtMe)2", "Sc(NEtMe)2", "NH2", "NEtMe"]}, "checks_against_measurements": ["On 24 measured vertical ionisation energies of transition metals' compounds (d⁰ and d¹⁰ halides and oxides, metallocenes and two carbonyls), ωB97M-V is off by a mean of 0.22 eV (2.3%), which passes the limit of 5% that was set beforehand, as do its trends. It had no case like this one, so this counts as unchecked.", "On 23 measured adiabatic ionisation energies of transition metals' compounds (small oxides, carbonyls, Cp compounds and three monofluorides), ωB97M-V is off by a mean of 0.22 eV (2.9%), which passes the limit of 5% that was set beforehand, as do its trends. It had no case like this one, so this counts as unchecked.", "On 36 measured adiabatic electron affinities of transition metals' compounds (mostly oxides and carbonyls, with only two halides), ωB97M-V is off by a mean of 0.20 eV (9.8%), which passes the limit of 12% that was set beforehand, as do its trends. It had no case like this one, so this counts as unchecked.", "On 14 measured vertical detachment energies (two thirds of them of metal halides' closed-shell anions), ωB97M-V is off by a mean of 0.13 eV (2.7%), but that is too few to judge. It gave no value for 1 more. Its mean signed error is -2.0%, and its largest is 0.22 eV. Its differences between related molecules are 17% off, and 5 of the 5 that are clearly not zero have the right sign. The other methods' mean errors are PBE0-D3(BJ) 11.1% on 14, r²SCAN-D4 15.0% on 14, B2GP-PLYP-D3(BJ) 5.4% on 14, CCSD(T) 1.2% on 14.", "On 16 measured thresholds of dissociative ionisation (of halomethanes, three hydrides and three carbonyls), ωB97M-V is off by a mean of 0.25 eV (2.1%), which passes the limit of 3% that was set beforehand, as do its trends. It had no case like this one, so this counts as unchecked.", "Vertical affinities and the other thresholds have no check of their own."], "check_of_the_search": "120 of these molecules, of up to 25 atoms, were drawn at random and calculated again from other starts, with twice the search. Of 63 main-group ones, 59 kept their ionisation energies and adiabatic affinity within 0.05 eV (about 0.5% of an ionisation energy), and in 1 a value changed by over 0.2 eV or only one search found the ion. Of 57 with a transition metal, 54 kept their ionisation energies and adiabatic affinity within 0.05 eV (about 0.5% of an ionisation energy), and in none a value changed by over 0.2 eV or only one search found the ion.", "check_in_a_second_code": "Psi4 1.11 repeated ωB97M-V's single points for 56 small molecules drawn at random, from its own first guess and with no search for the electronic state. Of 99 adiabatic ionisation energies and affinities, 88 agree within 0.02 eV (about 0.2% of an ionisation energy, or 1% of an affinity), and 9 differ by over 0.1 eV. In 8 of those Psi4's total energies are the higher, as they would be if it stopped in a higher state. The median difference is 0.3 meV. ", "ionisation": {"vertical_ionisation_energy": {"eV": {"ωB97M-V": 7.6, "PBE0-D3(BJ)": 7.19, "r²SCAN-D4": 6.93, "B2GP-PLYP-D3(BJ)": 7.6}, "agreement": "They agree on its sign, and span 0.67 eV (9% of ωB97M-V's).", "of_which_eV": {"spin–orbit": 0.0}}, "adiabatic_ionisation_energy": {"the_ion_is": "rearranged", "eV": {"ωB97M-V": 6.86, "PBE0-D3(BJ)": 6.68, "r²SCAN-D4": 6.55, "B2GP-PLYP-D3(BJ)": 6.84}, "agreement": "They agree on its sign, and span 0.31 eV (5% of ωB97M-V's).", "of_which_eV": {"zero-point": -0.03, "spin–orbit": 0.0}}, "the_ion's_relaxation_from_the_neutral's_structure_in_ωB97M-V_eV": -0.72, "the_orbital_that_is_emptied_in_ωB97M-V": {"percent_on": {"N 2p": 72, "H 1s": 18, "Sc 3d": 5}, "rms_radius_Å": 1.6, "without_that_electron_it_is_a": "doublet"}, "notes": ["Sc(NH2)(NEtMe)2⁺ has 2 new Sc–C contacts at a bonding distance (2.55, 2.76 Å).", "A spectrum is unlikely to show the adiabatic value, since that form is so unlike the neutral, and a barrier may lie between them."]}, "attachment": {"adiabatic_electron_affinity": {"eV": {"ωB97M-V": 0.1, "PBE0-D3(BJ)": 0.25, "r²SCAN-D4": 0.32, "B2GP-PLYP-D3(BJ)": 0.17}, "agreement": "They agree on its sign, and span 0.22 eV (220% of ωB97M-V's).", "of_which_eV": {"zero-point": 0.09, "spin–orbit": 0.0}}, "anion's_vertical_detachment_energy": {"eV": {"ωB97M-V": 0.36, "PBE0-D3(BJ)": 0.51, "r²SCAN-D4": 0.52, "B2GP-PLYP-D3(BJ)": 0.44}, "agreement": "They agree on its sign, and span 0.16 eV (44% of ωB97M-V's).", "of_which_eV": {"spin–orbit": 0.0}}, "the_extra_electron's_orbital_in_the_relaxed_anion_in_ωB97M-V": {"percent_on": {"Sc 4s": 35, "Sc 3d": 30, "beyond the free atoms' filled and partly filled shells": 29}, "rms_radius_Å": 2.7, "without_that_electron_it_is_a": "singlet"}, "notes": ["At the neutral's structure, Sc(NH2)(NEtMe)2⁻ isn't bound in these calculations, so no vertical affinity is given."]}, "breaking": {"a_threshold_is": "The least energy that an electron has to bring, for two parts at rest in their lowest forms. An ion can appear later than that, since no barrier or rate of breaking is calculated, and attachment happens only at the molecule's resonances, which aren't calculated either. A negative threshold means that the step gives out energy. To break a bond into neutrals or an ion pair, an electron usually has to excite the molecule first, which can take several eV more than the energy given. Only the breaks that are listed were calculated, and another, such as one within a ligand or the loss of H2 or HX, may need less.", "breaks": [{"parts": [{"species": "Sc(NEtMe)2", "name": "bis(ethylmethylamido)scandium", "spins": {"Sc(NEtMe)2": "doublet", "Sc(NEtMe)2⁺": "singlet", "Sc(NEtMe)2⁻": "singlet"}, "in_ωB97M-V_eV": {"adiabatic ionisation energy, to Sc(NEtMe)2⁺ (rearranged)": 4.8, "adiabatic electron affinity": 0.6}, "notes": ["Sc(NEtMe)2⁺ has 2 new Sc–C contacts at a bonding distance (2.62 Å).", "In the search's def2-SVP, the lowest form with the neutral's bonds is a singlet 0.5 eV higher, which may not be a minimum."]}, {"species": "NH2", "name": "amino radical", "spins": {"NH2": "doublet", "NH2⁺": "triplet", "NH2⁻": "singlet"}, "in_ωB97M-V_eV": {"adiabatic ionisation energy": 11.11, "adiabatic electron affinity": 0.67}}], "thresholds": [{"bond dissociation energy at 0 K": "Sc(NH2)(NEtMe)2 → Sc(NEtMe)2 + NH2", "eV": {"ωB97M-V": 4.38, "PBE0-D3(BJ)": 4.17, "r²SCAN-D4": 4.13, "B2GP-PLYP-D3(BJ)": 4.33}, "agreement": "They agree on its sign, and span 0.25 eV (6% of ωB97M-V's).", "of_which_eV": {"zero-point": -0.16, "spin–orbit": 0.0}}, {"dissociative ionisation": "e⁻ + Sc(NH2)(NEtMe)2 → Sc(NEtMe)2⁺ (rearranged) + NH2 + 2 e⁻", "eV": {"ωB97M-V": 9.18, "PBE0-D3(BJ)": 9.0, "r²SCAN-D4": 8.92, "B2GP-PLYP-D3(BJ)": 9.12}, "agreement": "They agree on its sign, and span 0.26 eV (3% of ωB97M-V's).", "of_which_eV": {"zero-point": -0.13, "spin–orbit": 0.0}, "dissociation_energy_of_Sc(NH2)(NEtMe)2⁺_into_these_in_ωB97M-V_eV": 2.32}, {"dissociative ionisation": "e⁻ + Sc(NH2)(NEtMe)2 → Sc(NEtMe)2 + NH2⁺ + 2 e⁻", "eV": {"ωB97M-V": 15.49, "PBE0-D3(BJ)": 15.26, "r²SCAN-D4": 15.21, "B2GP-PLYP-D3(BJ)": 15.41}, "agreement": "They agree on its sign, and span 0.28 eV (2% of ωB97M-V's).", "of_which_eV": {"zero-point": -0.22, "spin–orbit": 0.0}, "dissociation_energy_of_Sc(NH2)(NEtMe)2⁺_into_these_in_ωB97M-V_eV": 8.63}, {"dissociative attachment": "e⁻ + Sc(NH2)(NEtMe)2 → Sc(NEtMe)2⁻ + NH2", "eV": {"ωB97M-V": 3.78, "PBE0-D3(BJ)": 3.71, "r²SCAN-D4": 3.62, "B2GP-PLYP-D3(BJ)": 3.79}, "agreement": "They agree on its sign, and span 0.17 eV (4% of ωB97M-V's).", "of_which_eV": {"zero-point": -0.21, "spin–orbit": 0.0}, "dissociation_energy_of_Sc(NH2)(NEtMe)2⁻_into_these_in_ωB97M-V_eV": 3.88}, {"dissociative attachment": "e⁻ + Sc(NH2)(NEtMe)2 → Sc(NEtMe)2 + NH2⁻", "eV": {"ωB97M-V": 3.71, "PBE0-D3(BJ)": 3.63, "r²SCAN-D4": 3.6, "B2GP-PLYP-D3(BJ)": 3.68}, "agreement": "They agree on its sign, and span 0.11 eV (3% of ωB97M-V's).", "of_which_eV": {"zero-point": -0.17, "spin–orbit": 0.0}, "dissociation_energy_of_Sc(NH2)(NEtMe)2⁻_into_these_in_ωB97M-V_eV": 3.81}, {"ion pair": "e⁻ + Sc(NH2)(NEtMe)2 → Sc(NEtMe)2⁺ (rearranged) + NH2⁻ + e⁻", "eV": {"ωB97M-V": 8.5, "PBE0-D3(BJ)": 8.46, "r²SCAN-D4": 8.38, "B2GP-PLYP-D3(BJ)": 8.47}, "agreement": "They agree on its sign, and span 0.12 eV (1% of ωB97M-V's).", "of_which_eV": {"zero-point": -0.14, "spin–orbit": 0.0}}]}, {"parts": [{"species": "Sc(NH2)(NEtMe)", "name": "amido(ethylmethylamido)scandium", "spins": {"Sc(NH2)(NEtMe)": "doublet", "Sc(NH2)(NEtMe)⁺": "singlet", "Sc(NH2)(NEtMe)⁻": "singlet"}, "in_ωB97M-V_eV": {"adiabatic ionisation energy, to Sc(NH2)(NEtMe)⁺ (rearranged)": 5.22, "adiabatic electron affinity": 0.6}, "notes": ["Sc(NH2)(NEtMe)⁺ has 1 new Sc–C contact at a bonding distance (2.55 Å).", "In the search's def2-SVP, the lowest form with the neutral's bonds is a singlet 0.2 eV higher, which may not be a minimum."]}, {"species": "NEtMe", "name": "ethylmethylaminyl radical", "spins": {"NEtMe": "doublet", "NEtMe⁺": "singlet", "NEtMe⁻": "singlet"}, "in_ωB97M-V_eV": {"adiabatic ionisation energy, to NEtMe⁺ (rearranged)": 5.19, "adiabatic electron affinity": 0.57}, "notes": ["NEtMe⁺ has 1 stretched or broken C–H bond (1.97 Å) and 1 new N–H contact at a bonding distance (1.02 Å).", "In the search's def2-SVP, the lowest form with the neutral's bonds is a triplet 3.6 eV higher, which may not be a minimum."]}], "thresholds": [{"bond dissociation energy at 0 K": "Sc(NH2)(NEtMe)2 → Sc(NH2)(NEtMe) + NEtMe", "eV": {"ωB97M-V": 3.73, "PBE0-D3(BJ)": 3.56, "r²SCAN-D4": 3.51, "B2GP-PLYP-D3(BJ)": 3.79}, "agreement": "They agree on its sign, and span 0.28 eV (8% of ωB97M-V's).", "of_which_eV": {"zero-point": -0.13, "spin–orbit": 0.0}}, {"dissociative ionisation": "e⁻ + Sc(NH2)(NEtMe)2 → Sc(NH2)(NEtMe)⁺ (rearranged) + NEtMe + 2 e⁻", "eV": {"ωB97M-V": 8.95, "PBE0-D3(BJ)": 8.81, "r²SCAN-D4": 8.69, "B2GP-PLYP-D3(BJ)": 9.03}, "agreement": "They agree on its sign, and span 0.34 eV (4% of ωB97M-V's).", "of_which_eV": {"zero-point": -0.09, "spin–orbit": 0.0}, "dissociation_energy_of_Sc(NH2)(NEtMe)2⁺_into_these_in_ωB97M-V_eV": 2.09}, {"dissociative ionisation": "e⁻ + Sc(NH2)(NEtMe)2 → Sc(NH2)(NEtMe) + NEtMe⁺ (rearranged) + 2 e⁻", "eV": {"ωB97M-V": 8.92, "PBE0-D3(BJ)": 8.84, "r²SCAN-D4": 8.88, "B2GP-PLYP-D3(BJ)": 8.96}, "agreement": "They agree on its sign, and span 0.12 eV (1% of ωB97M-V's).", "of_which_eV": {"zero-point": 0.0, "spin–orbit": 0.0}, "dissociation_energy_of_Sc(NH2)(NEtMe)2⁺_into_these_in_ωB97M-V_eV": 2.06}, {"dissociative attachment": "e⁻ + Sc(NH2)(NEtMe)2 → Sc(NH2)(NEtMe)⁻ + NEtMe", "eV": {"ωB97M-V": 3.13, "PBE0-D3(BJ)": 3.07, "r²SCAN-D4": 3.08, "B2GP-PLYP-D3(BJ)": 3.21}, "agreement": "They agree on its sign, and span 0.14 eV (4% of ωB97M-V's).", "of_which_eV": {"zero-point": -0.17, "spin–orbit": 0.0}, "dissociation_energy_of_Sc(NH2)(NEtMe)2⁻_into_these_in_ωB97M-V_eV": 3.23}, {"dissociative attachment": "e⁻ + Sc(NH2)(NEtMe)2 → Sc(NH2)(NEtMe) + NEtMe⁻", "eV": {"ωB97M-V": 3.16, "PBE0-D3(BJ)": 3.07, "r²SCAN-D4": 3.01, "B2GP-PLYP-D3(BJ)": 3.22}, "agreement": "They agree on its sign, and span 0.21 eV (7% of ωB97M-V's).", "of_which_eV": {"zero-point": -0.21, "spin–orbit": 0.0}, "dissociation_energy_of_Sc(NH2)(NEtMe)2⁻_into_these_in_ωB97M-V_eV": 3.26}, {"ion pair": "e⁻ + Sc(NH2)(NEtMe)2 → Sc(NH2)(NEtMe)⁻ + NEtMe⁺ (rearranged) + e⁻", "eV": {"ωB97M-V": 8.32, "PBE0-D3(BJ)": 8.34, "r²SCAN-D4": 8.44, "B2GP-PLYP-D3(BJ)": 8.38}, "agreement": "They agree on its sign, and span 0.12 eV (1% of ωB97M-V's).", "of_which_eV": {"zero-point": -0.04, "spin–orbit": 0.0}}]}], "notes": ["In ωB97M-V the lowest dissociative ionisation here is e⁻ + Sc(NH2)(NEtMe)2 → Sc(NH2)(NEtMe) + NEtMe⁺ (rearranged) + 2 e⁻, at 8.92 eV. Another is lower in PBE0-D3(BJ) and r²SCAN-D4.", "Of the thresholds given, the lowest whose ion keeps its own bonds is e⁻ + Sc(NH2)(NEtMe)2 → Sc(NEtMe)2 + NH2⁺ + 2 e⁻, at 15.49 eV.", "In ωB97M-V the lowest dissociative attachment here is e⁻ + Sc(NH2)(NEtMe)2 → Sc(NH2)(NEtMe)⁻ + NEtMe, at 3.13 eV. Another is lower in r²SCAN-D4."]}, "structures": [{"species": "Sc(NH2)(NEtMe)2", "spin": "singlet", "in_ωB97X-D3(BJ)": {"parts": [{"part": "Sc", "count": 1, "Hirshfeld_charge_e": 0.67}, {"part": "NH2", "count": 1, "distances_Å": {"Sc–N": 2.012}, "Hirshfeld_charge_e": -0.27}, {"part": "NEtMe", "count": 1, "distances_Å": {"Sc–N": 1.994}, "Hirshfeld_charge_e": -0.21}, {"part": "NEtMe", "count": 1, "distances_Å": {"Sc–N": 2.004}, "Hirshfeld_charge_e": -0.18}], "angles_degrees": {"N–Sc–N": [117, 120, 123]}, "zero_point_energy_eV": 6.678, "atoms_Å": "Sc 0.000 0.000 0.000; N 1.142 -1.619 -0.349; H 1.209 -2.455 0.219; H 1.746 -1.760 -1.150; C -2.121 1.714 3.106; C -2.359 0.760 1.931; N -1.212 -0.060 1.582; C -0.963 -1.134 2.529; H -1.291 2.403 2.882; H -3.021 2.315 3.316; H -1.864 1.166 4.026; H -3.232 0.113 2.159; H -2.652 1.353 1.046; H -0.116 -1.758 2.190; H -0.699 -0.772 3.542; H -1.838 -1.806 2.638; C 1.212 0.537 -3.037; C 0.519 1.794 -2.526; N -0.005 1.613 -1.188; C -0.625 2.823 -0.682; H 1.579 0.674 -4.066; H 2.077 0.280 -2.403; H 0.522 -0.325 -3.043; H -0.297 2.074 -3.227; H 1.238 2.640 -2.550; H 0.082 3.677 -0.663; H -1.499 3.139 -1.288; H -0.980 2.681 0.354"}}, {"species": "Sc(NH2)(NEtMe)2⁺", "spin": "doublet", "⟨S²⟩_in_ωB97M-V": 0.76, "starts_relaxed": {"by the learned potential": 38, "by DFT": 3}, "in_ωB97X-D3(BJ)": {"parts": [{"part": "Sc", "count": 1, "Hirshfeld_charge_e": 0.62, "Hirshfeld_spin": 0.02}, {"part": "NH2", "count": 1, "distances_Å": {"Sc–N": 1.961}, "Hirshfeld_charge_e": -0.18, "Hirshfeld_spin": 0.0}, {"part": "NEtMe", "count": 1, "distances_Å": {"Sc–N": 2.269}, "Hirshfeld_charge_e": 0.49, "Hirshfeld_spin": 0.95}, {"part": "NEtMe", "count": 1, "distances_Å": {"Sc–N": 1.94}, "Hirshfeld_charge_e": 0.07, "Hirshfeld_spin": 0.03}], "angles_degrees": {"N–Sc–N": [117, 119, 122]}, "zero_point_energy_eV": 6.652, "atoms_Å": "Sc 0.000 0.000 0.000; N 1.651 -0.839 0.645; H 2.570 -0.409 0.625; H 1.771 -1.763 1.048; C -1.248 0.817 2.323; C -2.373 -0.116 1.888; N -2.055 -0.736 0.621; C -3.063 -1.600 0.075; H -1.119 1.647 1.603; H -1.464 1.286 3.292; H -0.294 0.272 2.469; H -2.549 -0.914 2.636; H -3.334 0.425 1.792; H -2.684 -2.150 -0.797; H -3.431 -2.311 0.835; H -3.932 -0.989 -0.240; C -0.333 0.017 -2.530; C -0.085 1.510 -2.256; N 0.087 1.752 -0.828; C 0.450 3.116 -0.499; H -0.439 -0.181 -3.605; H 0.520 -0.627 -2.219; H -1.280 -0.347 -2.079; H -0.935 2.090 -2.663; H 0.816 1.820 -2.819; H 1.387 3.422 -0.998; H -0.339 3.830 -0.802; H 0.602 3.221 0.586"}}, {"species": "Sc(NH2)(NEtMe)2⁻", "spin": "doublet", "⟨S²⟩_in_ωB97M-V": 0.75, "starts_relaxed": {"by the learned potential": 38, "by DFT": 3}, "in_ωB97X-D3(BJ)": {"parts": [{"part": "Sc", "count": 1, "Hirshfeld_charge_e": 0.12, "Hirshfeld_spin": 0.85}, {"part": "NH2", "count": 1, "distances_Å": {"Sc–N": 2.046}, "Hirshfeld_charge_e": -0.33, "Hirshfeld_spin": 0.03}, {"part": "NEtMe", "count": 2, "distances_Å": {"Sc–N": 2.044}, "Hirshfeld_charge_e": -0.39, "Hirshfeld_spin": 0.05}], "angles_degrees": {"N–Sc–N": [108, 117]}, "zero_point_energy_eV": 6.586, "atoms_Å": "Sc 0.000 0.000 0.000; N 0.412 -1.872 -0.716; H -0.087 -2.716 -0.460; H 1.216 -2.153 -1.266; C -3.240 1.481 2.239; C -2.895 0.487 1.120; N -1.610 -0.152 1.250; C -1.558 -1.136 2.304; H -2.480 2.278 2.288; H -4.227 1.950 2.068; H -3.270 0.987 3.225; H -3.711 -0.274 1.067; H -2.923 1.025 0.155; H -0.581 -1.654 2.293; H -1.671 -0.715 3.327; H -2.344 -1.920 2.193; C 0.095 0.333 -3.503; C -0.409 1.592 -2.805; N -0.383 1.471 -1.374; C -0.782 2.697 -0.727; H 0.043 0.438 -4.601; H 1.142 0.131 -3.224; H -0.495 -0.546 -3.199; H -1.442 1.817 -3.170; H 0.209 2.459 -3.141; H -0.132 3.560 -0.997; H -1.829 2.997 -0.972; H -0.729 2.597 0.374"}}], "run_times": ["ωB97X-D3(BJ) relaxations of a neutral species, with its vibrations, and its single points in four functionals and with spin–orbit coupling, and its ions at that structure, its Hartree–Fock orbitals and its dipole in small fields, in PySCF (28 atoms): 2,195 s on 16 vCPUs (Intel Xeon).", "search over the ions' shapes, conformers and spins, with the learned potential OrbMol-v2, 5 runs (3 to 28 atoms): 16 to 241 s each on 4 vCPUs (AMD EPYC).", "ωB97X-D3(BJ) relaxations of a cation, with its vibrations, and its single points in four functionals and with spin–orbit coupling, in PySCF (28 atoms): 1,699 s on 16 vCPUs (AMD EPYC).", "ωB97X-D3(BJ) relaxations of an anion, with its vibrations, and its single points in four functionals and with spin–orbit coupling, in PySCF (28 atoms): 1,918 s on 16 vCPUs (AMD EPYC).", "ωB97X-D3(BJ) relaxations of a neutral species, with its vibrations, and its single points in four functionals and with spin–orbit coupling, and its ions at that structure, its Hartree–Fock orbitals and its dipole in small fields, in PySCF, 2 runs (16 to 25 atoms): 1,070 to 3,322 s each on 8 vCPUs (Intel Xeon).", "ωB97X-D3(BJ) relaxations of a cation, with its vibrations, and its single points in four functionals and with spin–orbit coupling, in PySCF, 2 runs (16 to 25 atoms): 760 to 1,789 s each on 8 vCPUs (AMD EPYC).", "ωB97X-D3(BJ) relaxations of an anion, with its vibrations, and its single points in four functionals and with spin–orbit coupling, in PySCF, 2 runs (16 to 25 atoms): 1,432 to 4,419 s each on 8 vCPUs (AMD EPYC).", "ωB97X-D3(BJ) relaxations of a neutral species, with its vibrations, and its single points in four functionals and with spin–orbit coupling, and its ions at that structure, its Hartree–Fock orbitals and its dipole in small fields, in PySCF, 2 runs (3 to 12 atoms): 36 to 809 s each on 4 vCPUs (AMD EPYC).", "ωB97X-D3(BJ) relaxations of a cation, with its vibrations, and its single points in four functionals and with spin–orbit coupling, in PySCF, 2 runs (3 to 12 atoms): 22 to 528 s each on 4 vCPUs (AMD EPYC).", "ωB97X-D3(BJ) relaxations of an anion, with its vibrations, and its single points in four functionals and with spin–orbit coupling, in PySCF, 2 runs (3 to 12 atoms): 26 to 595 s each on 4 vCPUs (AMD EPYC).", "search over shapes, conformers and spins, with the learned potential OrbMol-v2 (16 atoms): 44 s on 4 vCPUs (AMD EPYC)."]}